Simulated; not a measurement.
{"formula": "Mg2Rh5B2Sb", "space_group": "P4/mbm", "property": "plasma frequency and Fermi velocity", "method": {"name": "r²SCAN", "program": "The DFT code and BoltzTraP2 26.3.1", "known_error": "In our tests on 28 metals, its plasma frequencies missed the measured ones by 13% in the median and were mostly too high, most of all in the magnets Fe and FeSn, at 1.7 and 2.6 times the measured."}, "notes": ["BoltzTraP2 interpolated the bands from 1344 irreducible k-points. The sums over the Fermi surface are at 300 K, without spin–orbit coupling. The plasma frequency is Drude's, unscreened. All electrons are taken to have one mean free path λ, which isn't calculated. Correlations that make electrons heavier are left out."], "values": {"plasma_frequency_eV": 2.15, "rms_fermi_velocity_1e5_m_per_s": 2.6, "resistivity_times_mean_free_path_1e-16_ohm_m2": 31.8, "lowest_plasma_frequency_eV": 2.08, "highest_plasma_frequency_eV": 2.18, "resistivity_times_mean_free_path_along_best_axis_1e-16_ohm_m2": 30.7, "resistivity_times_mean_free_path_along_worst_axis_1e-16_ohm_m2": 34.1}, "structure": {"cell": {"a": 9.494, "c": 2.995}, "sites": [["Mg", "4g", 0.1743, 0.6743, 0], ["Rh", "2c", 0, 0.5, 0.5], ["Rh", "8j", 0.0734, 0.2211, 0.5], ["B", "4g", 0.3779, 0.8779, 0], ["Sb", "2a", 0, 0, 0]], "relaxed_in": "r²SCAN", "starting_structure": "a calculated one from the Alexandria database"}, "ground_state": {"method": "r²SCAN", "program": "dft", "energy_above_hull_meV_per_atom": 0, "magnetic_order": "none"}, "notes_on_the_results": {"notes": ["The plasma frequency is 2.18 eV in the ab plane and 2.08 along c, with a root mean square of 2.15. On their own k-mesh, these sums have 0.36 states per eV and atom at the Fermi level.", "The resistivity times λ is 30.7 × 10⁻¹⁶ Ω m² in the ab plane and 34.1 along c, with a harmonic mean of 31.8."]}, "run_times": {"this_property": ["r²SCAN single point with band energies, 10 runs (20 atoms, 162 k-points): from 21 s (bands at 45 k-points) to 56 s (bands at 540 k-points) on 16 vCPUs (AMD EPYC), summing to 5.7 min.", "BoltzTraP2, band interpolation and Boltzmann transport, 5 runs (20 atoms, 10 bands): from 3 s (45 irreducible k-points) to 17 s (1,344 irreducible k-points) on 4 vCPUs (AMD EPYC), summing to 33 s.", "Together these used 93 vCPU-minutes."]}}